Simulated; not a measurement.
{"formula": "Sr2NpO5(OH)", "space_group": "P1", "property": "Mössbauer parameters", "of": {"nucleus": "237Np"}, "method": {"name": "r²SCAN", "program": "dft", "known_error": "In our tests its isomer shifts missed 6 measured ones by 6 mm/s on average, of a range of 92."}, "notes": ["The parameters are for atoms at rest. They are calculated with harder PAW data than usual. Velocities are for the γ ray of 59.54 keV. The coupling is eQVzz, for the ground level's tabulated quadrupole moment Q of +3886 mb (Stone, IAEA, INDC(NDS)-0833, 2021).", "The isomer shift is against NpAl₂, from the density at the nucleus by a straight line that is fitted to the measured shifts of 6 sites. So few sites, of which only one is in a metal, make the known error itself unsure. The one of Np(VI) was missed by 16 mm/s when it was left out of the fit. We haven't compared this nucleus's calculated couplings with measured ones.", "Spin–orbit coupling is left out, which can move the gradients at and beside Np. In our tests it moved some heavy elements' by next to nothing, and Bi's in Bi₂Se₃ by over half.", "Where the asymmetry is near 1, the signs and Vzz's axis say little.", "The remaining notes are on the crystal's structure and ground state.", "Where empty 5f levels set the gap, that in r²SCAN can be far narrower than a hybrid functional's, and we haven't tested it against measurement.", "With spin–orbit coupling a gap in r²SCAN is usually too narrow, so it needn't be nearer the real one than the gap without."], "values": {"sites": {"Np": {"isomer_shift_mm_per_s": -78, "quadrupole_coupling_mm_per_s": 114.41, "Vzz_1e21_V_per_m2": 58.5, "asymmetry": 0.92, "Vzz_axis": "at 43° to its shortest bond (to O)"}}}, "structure": {"cell": {"a": 4.736, "b": 6.139, "c": 6.278, "alpha": 106.01, "beta": 106.05, "gamma": 112}, "sites": [["Sr", "1a", 0, 0, 0], ["Sr", "1a", 0.1212, 0.4147, 0.6512], ["Np", "1a", 0.5611, 0.6912, 0.3125], ["O", "1a", 0.015, 0.9482, 0.3873], ["O", "1a", 0.1232, 0.4652, 0.2736], ["O", "1a", 0.4119, 0.8122, 0.0564], ["O", "1a", 0.4512, 0.3837, 0.0179], ["O", "1a", 0.6436, 0.0335, 0.633], ["O", "1a", 0.7257, 0.6002, 0.5895], ["H", "1a", 0.4255, 0.0278, 0.5912]], "relaxed_in": "r²SCAN", "starting_structure": "a calculated one from the Alexandria database"}, "ground_state": {"method": "r²SCAN", "program": "dft", "energy_above_hull_meV_per_atom": 76, "magnetic_order": "none"}, "run_times": {"this_property": ["r²SCAN single point with electric field gradients (10 atoms, 252 k-points, 800 eV cutoff): 15 s on 16 vCPUs (AMD EPYC)."]}}